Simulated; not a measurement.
{"formula": "CoAl2O4", "space_group": "Fd-3m", "property": "magnetic ground state among collinear orders", "method": {"name": "r²SCAN+U (U = 2.3 eV on Co)", "program": "dft", "known_error": "On oxides and halides with a U in our tests, it told rightly whether a magnet has a net moment or is an antiferromagnet in 158 of 184, missed measured ordered moments by 0.3 μB on average, and gave an order to 10 of 11 that really have none."}, "notes": ["The moments are spins alone, and a site's is that within a sphere whose radius is about 0.4 of its atom's shortest bond.", "In our tests on oxides, the gap in r²SCAN with a U missed measured ones by 0.5 eV on average, and was about as often too wide as too narrow."], "caution": "Some of these results are doubtful; see the notes after them.", "values": {"magnetic_order": "antiferromagnetic", "kind_of_order_is_decided_in_this_method": true, "net_moment_μB_per_formula_unit": 0.0, "site_moments_μB": {"Co": [2.5, -2.5], "O": [0.04, -0.04]}, "list_of_orders": [{"order": "the ground state's order (spins opposed in all of the Co–Co pairs at 3.51 Å)", "energy_meV_per_magnetic_atom": -10.5}, {"order": "spins opposed in 3/4 of the Co–Co pairs at 3.51 Å", "energy_meV_per_magnetic_atom": -10.3}, {"order": "spins opposed in half of the Co–Co pairs at 3.51 Å", "energy_meV_per_magnetic_atom": -8.4}, {"order": "spins opposed in 1/4 of the Co–Co pairs at 3.51 Å", "energy_meV_per_magnetic_atom": -5.1}, {"order": "parallel spins", "energy_meV_per_magnetic_atom": 0}]}, "structure": {"origin_choice": 2, "cell": {"a": 8.107}, "sites": [["Co", "8a", 0.125, 0.125, 0.125], ["Al", "16d", 0.5, 0.5, 0.5], ["O", "32e", 0.2647, 0.2647, 0.2647]], "relaxed_in": "r²SCAN+U (U = 2.3 eV on Co)", "starting_structure": "a calculated one from the Materials Project"}, "measured": ["The measured magnetic order is antiferromagnetic, collinear, with the two Co sublattices antiparallel, at 3 K, by neutron diffraction, on a powder (Roy et al., arXiv:1308.5238, 2013).", "A real order can be non-collinear, or repeat over a longer distance than any of the few arrangements that are calculated."], "ground_state": {"method": "r²SCAN+U", "program": "dft", "energy_above_hull_meV_per_atom": 0}, "notes_on_the_results": {"notes": ["By their coarse meshes of k-points, the list's energies can be several meV off.", "Spins are opposed in all of the Co–Co pairs at 3.51 Å. The spins form alternating (100) layers, 2.0 Å apart.", "This is the lowest state found from six collinear starts. The list's distances and energies, per Co, are from rougher runs with fewer k-points, on the structure relaxed from parallel spins. With the full k-points, and relaxed only where that promised a gain, this state lies 10.6 meV per Co below parallel spins. The list leaves out the state without moments, which lies at +3997.", "The electrons with a U may settle in several states, and this is the lowest that a search found in this cell."]}}